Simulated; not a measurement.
{"formula": "Li2MgRhO4", "space_group": "P2/m", "property": "magnetic ground state among collinear orders", "method": {"name": "r²SCAN", "program": "dft", "known_error": "On oxides and halides that come out as metals without a U in our tests, it told rightly whether a magnet has a net moment or is an antiferromagnet in 25 of 44, and gave moments to 32 of 38 that have no magnetic order. Its competing phases and elements may have used any of our builds. Put on one zero, their energies agreed within 0.13 meV per atom in nine of ten, but about one magnetic run in fifty ended in another state."}, "notes": ["The moments are spins alone, and a site's is that within a sphere whose radius is about 0.4 of its atom's shortest bond. That holds only a third to three quarters of a 4d or 5d ion's spin.", "A label such as O1 counts that element's sites, in the structure's order.", "Without a U, r²SCAN can turn an insulating oxide or halide with moments into a metal.", "r²SCAN can give a metal moments that are too large, or that the real one lacks, and can choose the wrong order."], "caution": "Some of these results are doubtful; see the notes after them.", "values": {"magnetic_order": "ferromagnetic", "kind_of_order_is_decided_in_this_method": false, "net_moment_μB_per_formula_unit": 1.0, "magnetisation_T": 0.16, "site_moments_μB": {"Rh": 0.49, "O1": 0.13, "O2": 0.05}, "spin_polarisation_at_fermi_level_percent": -99, "whole_band_gap_of_the_insulating_spin_eV": 2.05, "list_of_orders": [{"order": "parallel spins", "energy_meV_per_magnetic_atom": 0}, {"order": "spins opposed in none of the Rh–Rh pairs at 2.99 Å and half at 5.07 Å", "energy_meV_per_magnetic_atom": 1.5}, {"order": "spins opposed in none of the Rh–Rh pairs at 2.99 Å and 1/4 at 5.07 Å", "energy_meV_per_magnetic_atom": 10.4}, {"order": "spins opposed in all of the Rh–Rh pairs at 2.99 Å and all at 5.07 Å", "energy_meV_per_magnetic_atom": 26}]}, "structure": {"cell": {"a": 5.074, "b": 2.99, "c": 5.068, "beta": 108.9}, "sites": [["Li", "1a", 0, 0, 0], ["Li", "1e", 0.5, 0.5, 0], ["Mg", "1f", 0, 0.5, 0.5], ["Rh", "1g", 0.5, 0, 0.5], ["O", "2m", 0.2494, 0, 0.7317], ["O", "2n", 0.2674, 0.5, 0.2687]], "relaxed_in": "r²SCAN", "starting_structure": "a calculated one from the Alexandria database"}, "ground_state": {"method": "r²SCAN", "program": "dft", "energy_above_hull_meV_per_atom": 20}, "notes_on_the_results": {"notes": ["By their coarse meshes of k-points, the list's energies can be several meV off.", "The polarisation is averaged over about 0.1 eV, and is negative since it favours the minority spin.", "The magnetic order is undecided, since the lowest states are too close to rank with confidence. One of them has opposed spins and no net moment, and the values are for another.", "This is the lowest state found from 11 collinear starts. The list's distances and energies, per Rh, are from rougher runs with fewer k-points, on the structure relaxed from parallel spins. With the two compared states relaxed and with the full k-points, the best other state lies 3.0 meV per Rh higher. The list leaves out further states, from +17.8 up.", "It is a half-metal, with its gap in the majority spin.", "The ground state leaves out spin–orbit coupling, which is strong on Rh, and can change or remove the moments, and with them the order and any gap."]}}